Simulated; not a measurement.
{"kind": "a ferroelectric domain wall in a random alloy", "material": "Zn₀.₉₁₇Ca₀.₀₈₃O", "phase": "wurtzite (P6₃mc), whose non-polar parent has flat hexagonal layers. That phase is assumed, and needn't be the stable one, nor switch in practice", "condition": "on its own relaxed lattice", "wall": "180° wall on (11-20), the armchair inversion boundary", "method": "Plane-wave PAW DFT at 0 K, with no applied field and no zero-point energy, in the DFT code, whose builds are named with the runs below. The main method is r²SCAN+rVV10, on whose forces the structures were relaxed. The periodic cell has 240 sites and two walls, and is 25 Å long. It holds one random arrangement (number 1), with the guests spread evenly over the planes, and its lattice is the single domain's, relaxed in the host's shape. The wall's energy is the mean of four walls, from two cells in which the domains have changed places, so that the alloy's local preference for either domain cancels. One wall was then put at four places, 1.6 Å apart, which climbing elastic bands join, with the wall held flat, so that all the rows of atoms in one plane reverse together. A wall that moves row by row meets lower barriers. The learned potential PET-MAD proposed starts and steps. It relaxed 6 shaken copies of each single domain, 11 of each place of the wall and several starting paths for each band, and DFT tried the lowest. A copy of a single domain in which a row had reversed wasn't counted, though in a rich alloy one can be lower. The values in r²SCAN, PBEsol, LDA and HSE06 are single points on the main method's structures, stretched as each one's lattice of the pure host is, which tend to agree better than separate relaxations would. In a rich alloy the pure host's stretch leaves the other methods under stress. The DFT code's energies are on a shifted 2×2×1 k-mesh, at a cutoff of 540 eV (510 in HSE06). Its search for lower electronic states was on for each of those points, which were closed shells, without spin.", "numerical_checks": "One arrangement in a small cell is only a sample. Along one series of AlScN the wall's energy strayed from a smooth trend by up to about 20%. Barriers hold only for the cell that is named, since in AlN eight lone defects' effects on one changed by 100% of their mean size, on average, in a cell of twice the area.", "series": ["The 180° wall on (11-20), the armchair inversion boundary, in ZnO alloyed with Ca, in arrangement 1, changing the share of its Zn that is replaced", "The 180° wall on (11-20), the armchair inversion boundary, in ZnO with about 8% of its Zn replaced, in arrangement 1, changing the guests"], "lab_check": "No measured barrier or binding energy was found, nor any directly measured wall energy, so those are unchecked. The main method met five of six marks on walls' structure and gap, which were set beforehand. At GaN's (10-10) wall one domain's Ga layers lie 7.5 pm along c from the other's N layers, against a measured 8 ± 1 (7% less), and the wall expands by 4.7 pm, against 0 ± 4, which is the miss (1.7% of the planes' spacing; Labat et al., doi:10.1021/acsnano.5b03857). That plane is lower than (11-20), as is seen. The gap there is unchanged within 0.4%, where luminescence suggests a fall of 0.55% (arXiv:1607.04036). That met its mark only barely, so small changes of a gap shouldn't be trusted. In GaN with 31% Sc, the steps between facing columns are 2% larger for the metals, and 15% smaller for N, than those imaged in a film that its authors modelled at that share (arXiv:2312.08645).", "wall_energy_mJ_per_m2": {"r²SCAN+rVV10": 188, "r²SCAN": 171, "PBEsol": 165, "LDA": 191, "HSE06": 149}, "mean_barrier_of_the_three_steps_in_both_directions_mJ_per_m2": {"r²SCAN+rVV10": 114, "r²SCAN": 113, "PBEsol": 111, "LDA": 124, "HSE06": 114}, "agreement": "The methods agree on the sign of the wall's energy, and span 22% of the largest value. The methods agree on the sign of the mean barrier to one step of the wall, and span 10% of the largest value.", "frame": "The wall lies in the xy plane, with the domain A above it and B below, and a step moves it upwards, so that B grows. From the non-polar parent, A's cations are shifted against its anions towards +x, and B's towards −x, and at a 90° wall both towards +z as well. A row is a line of atoms along x.", "steps": [{"band": 1, "cations_in_the_rows_that_reverse": {"Zn": 8}, "barrier_upwards_and_downwards_eV": {"r²SCAN+rVV10": [1.019, 0.979], "r²SCAN": [1.009, 0.972], "PBEsol": [0.995, 0.958], "LDA": [1.078, 1.038], "HSE06": [1.002, 0.973]}}, {"band": 2, "cations_in_the_rows_that_reverse": {"Zn": 7, "Ca": 1}, "barrier_upwards_and_downwards_eV": {"r²SCAN+rVV10": [0.703, 0.803], "r²SCAN": [0.714, 0.799], "PBEsol": [0.711, 0.786], "LDA": [0.766, 0.848], "HSE06": [0.757, 0.812]}}, {"band": 3, "cations_in_the_rows_that_reverse": {"Zn": 7, "Ca": 1}, "barrier_upwards_and_downwards_eV": {"r²SCAN+rVV10": [0.803, 0.728], "r²SCAN": [0.8, 0.719], "PBEsol": [0.787, 0.704], "LDA": [0.847, 0.782], "HSE06": [0.813, 0.728]}}], "in_r²SCAN+rVV10": {"lattice_Å": {"a": 3.268, "c": 5.219}, "shift_between_the_domains_as_a_share_of_the_pure_host's": 0.983, "wall's_area_in_the_cell_Å2": 118.2, "pure_host's_wall_energy_mJ_per_m2": 213, "bonds_and_charges": {"about": "An ion's neighbours are the counter-ions within 1.27 times the mean of its three shortest bonds.", "in_a_single_domain": {"Zn": {"ions_by_number_of_neighbours": {"4": 110}, "shortest_mean_longest_bond_Å": [1.92, 1.972, 2.032], "least_and_most_Bader_charge": [1.27, 1.3]}, "O": {"least_and_most_Bader_charge": [-1.37, -1.29]}, "Ca": {"ions_by_number_of_neighbours": {"4": 10}, "shortest_mean_longest_bond_Å": [2.166, 2.195, 2.228], "least_and_most_Bader_charge": [1.53, 1.54]}}, "within_2.9_Å_of_the_walls": {"Zn": {"ions_by_number_of_neighbours": {"4": 59}, "shortest_mean_longest_bond_Å": [1.909, 1.971, 2.15], "least_and_most_Bader_charge": [1.27, 1.3]}, "O": {"least_and_most_Bader_charge": [-1.37, -1.29]}, "Ca": {"ions_by_number_of_neighbours": {"4": 4, "5": 1}, "shortest_mean_longest_bond_Å": [2.15, 2.221, 2.658], "least_and_most_Bader_charge": [1.53, 1.54]}}}}, "gap_on_the_k-mesh,_which_misses_Γ,_in_a_single_domain_and_with_the_walls_eV": {"r²SCAN+rVV10": [2.06, 2.08], "HSE06": [3.3, 3.32]}, "structure_in_r²SCAN+rVV10": {"about": "The atoms within 2.9 Å of the plane where the domains were joined, in Å.", "cell": [[10.438, 0.0, 0.0], [0.0, 11.321, 0.0], [-0.034, 2.856, 24.66]], "atoms": ["Zn -0.458 4.616 -2.477", "Zn 2.085 6.503 -2.478", "O 0.110 6.501 -2.431", "O 2.638 4.618 -2.481", "Zn -0.418 10.299 -2.434", "Zn 2.231 0.855 -2.508", "O 0.261 0.824 -2.509", "O 2.819 10.292 -2.501", "Ca 4.855 4.489 -2.413", "Zn 7.473 6.512 -2.477", "O 5.529 6.540 -2.347", "O 7.973 4.607 -2.529", "Zn 4.803 10.385 -2.506", "Zn 7.408 0.870 -2.574", "O 5.425 0.932 -2.533", "O 8.045 10.316 -2.468", "Zn -0.298 1.804 -0.915", "Zn 2.117 3.666 -0.860", "O 0.103 3.703 -0.830", "O 2.778 1.827 -0.879", "Zn -0.349 7.496 -0.819", "Zn 2.247 9.319 -0.897", "O 0.212 9.349 -0.850", "O 2.754 7.441 -0.875", "Zn 4.822 1.749 -0.874", "Zn 7.546 3.679 -0.833", "O 5.549 3.502 -0.596", "O 8.153 1.876 -1.102", "Zn 4.797 7.480 -0.855", "Zn 7.406 9.250 -0.948", "O 5.368 9.323 -0.970", "O 8.076 7.444 -0.889", "Zn 0.269 10.296 0.881", "Zn 2.804 0.799 0.816", "O -0.165 0.874 0.837", "O 2.288 10.256 0.849", "Zn 0.147 4.656 0.901", "Zn 2.804 6.475 0.857", "O -0.337 6.533 0.905", "O 2.181 4.638 0.854", "Zn 5.402 10.157 0.804", "Ca 7.988 0.836 0.811", "O 4.871 0.682 0.734", "O 7.415 10.084 0.810", "Zn 5.535 4.695 0.942", "Zn 8.062 6.518 0.836", "O 4.832 6.502 0.836", "O 7.589 4.625 0.919", "Zn 0.313 7.469 2.495", "Zn 2.850 9.337 2.486", "O -0.375 9.335 2.468", "O 2.290 7.447 2.487", "Zn 0.361 1.793 2.490", "Zn 2.787 3.763 2.480", "O -0.317 3.656 2.530", "O 2.403 1.783 2.507", "Zn 5.411 7.464 2.429", "Zn 8.074 9.308 2.439", "O 4.819 9.338 2.465", "O 7.371 7.499 2.342", "Ca 5.233 1.806 2.579", "Zn 8.123 3.638 2.563", "O 4.733 3.924 2.511", "O 7.445 1.832 2.662"]}, "run_times": ["r²SCAN+rVV10 relaxation of the unit cell, with starts or steps proposed by the learned potential PET-MAD, and its Berry phases (4 atoms): 22 s on 8 vCPUs (AMD EPYC).", "r²SCAN+rVV10 relaxations and elastic bands of a clean wall in the DFT code, with starts or steps proposed by the learned potential PET-MAD (60 atoms): 844 s on 8 vCPUs (AMD EPYC).", "r²SCAN+rVV10 single points, with a search for lower electronic states (60 atoms): 84 s on 8 vCPUs (AMD EPYC).", "r²SCAN+rVV10 relaxations of the alloy's two single domains, in the DFT code, with starts or steps proposed by the learned potential PET-MAD (240 atoms): 434 s on 16 vCPUs (AMD EPYC).", "r²SCAN+rVV10 relaxations of the alloy with the wall at one place, in the DFT code, with starts or steps proposed by the learned potential PET-MAD, 5 runs (240 atoms): 198 to 421 s each on 16 vCPUs (AMD EPYC, Intel Xeon).", "r²SCAN+rVV10 elastic bands of one step of the wall, in the DFT code, with starts or steps proposed by the learned potential PET-MAD, 3 runs (240 atoms): 1,511 to 4,952 s each on 16 vCPUs (AMD EPYC, Intel Xeon).", "r²SCAN+rVV10 single points, with a search for lower electronic states (240 atoms): 2,298 s on 16 vCPUs (Intel Xeon).", "r²SCAN relaxation of the unit cell, with starts or steps proposed by the learned potential PET-MAD, and its Berry phases (4 atoms): 23 s on 8 vCPUs (AMD EPYC).", "r²SCAN single points, with a search for lower electronic states (240 atoms): 2,068 s on 16 vCPUs (Intel Xeon).", "PBEsol relaxation of the unit cell, with starts or steps proposed by the learned potential PET-MAD, and its Berry phases (4 atoms): 19 s on 8 vCPUs (AMD EPYC).", "PBEsol single points, with a search for lower electronic states (240 atoms): 2,175 s on 16 vCPUs (Intel Xeon).", "LDA relaxation of the unit cell, with starts or steps proposed by the learned potential PET-MAD, and its Berry phases (4 atoms): 22 s on 8 vCPUs (AMD EPYC).", "LDA single points, with a search for lower electronic states (240 atoms): 2,760 s on 16 vCPUs (Intel Xeon).", "HSE06 relaxation of the unit cell, with starts or steps proposed by the learned potential PET-MAD (4 atoms): 25 s on 8 vCPUs (AMD EPYC).", "HSE06 single points, with a search for lower electronic states (240 atoms): 9,244 s on 32 vCPUs (Intel Xeon)."]}